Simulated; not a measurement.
{"molecule": "SnCp", "what": "The cross section and rate for the ionisation of (cyclopentadienyl)tin by electrons, with its polarisability, in the gas", "formula": "C5H5Sn", "ligands": {"Cp": "cyclopentadienyl"}, "about": "Each species is calculated as one molecule in vacuum, in its lowest form found. Molecules are chosen to fill series, and some have never been made.", "series": ["The ions of MCp, in the gas", "The ions of SnX, in the gas"], "method": {"structure": "The lowest form found of the neutral, a doublet, from starts that the learned potential OrbMol-v2 proposed. It was relaxed in ωB97X-D3(BJ), in PySCF.", "cross_section": "The binary-encounter-Bethe (BEB) model of Kim and Rudd (Phys. Rev. A 50, 3954), a formula with no fitted constant, on the binding and kinetic energies of Hartree–Fock orbitals from PySCF 2.15.1. Those are in def2-TZVP. The level with the largest share (94%) of the orbital that ωB97X-D3(BJ)'s ion lacks is moved to ωB97M-V's vertical ionisation energy, as is any that lies above that, and the others keep Hartree–Fock's energies, which are often too deep. The rates depend strongly on those levels, so they're rougher than the peak. It's the total over all the ions that a collision gives, but leaves out excitation followed by autoionisation. Orbitals of like energies are listed together. Atoms beyond Ne have that basis uncontracted, and SBKJC core potentials, after Huo and Kim (Chem. Phys. Lett. 319, 576). Ionisation from those cores is left out.", "on_G₀W₀'s_levels": "The same sum, on ωB97X-D3(BJ)'s orbitals in that basis, with their binding energies from PySCF's G₀W₀ (density-fitted, by analytic continuation), and with no level moved. Each estimates a band of the photoelectron spectrum, without spin–orbit coupling, though beyond about 20 eV a real band often breaks up into satellites. Levels that DFT puts deeper than 40 eV only keep DFT's energies, and are marked so. A level's make-up is Löwdin's, in the free atoms' orbitals. Each spin has levels of its own, which only roughly stand for the ion's multiplets.", "dipole_and_polarisability": "ωB97M-V without its VV10 term, in PySCF, with all electrons in x2c-TZVPPall and diffuse functions. The polarisability is the electronic part alone, from the dipole in small static fields."}, "checks_against_measurements": ["On 13 measured peak cross sections of main-group molecules (etchants, CO2 and halides of Si, Ga, Ge and Sn), BEB on Hartree–Fock's levels is off by a mean of 1.54 Å² (20.6%), and it misses the limits that were set beforehand (20% in values, 50% in their differences, and 85% of those with the right sign). Its mean signed error is -9.8%, and its largest is 3.71 Å². Its differences between related molecules are 38% off, and 10 of the 11 that are clearly not zero have the right sign. On those 13, BEB on G₀W₀'s levels is off by 22.7%, and misses the limits too. On 7 more (alcohols, oxides of nitrogen and C2H2), which are too few to judge, the two are off by 12.5% and 20.6%, or 16.1% and 19.5% with a rough value for SiMe4.", "The rates, and the cross sections away from the peak, aren't checked.", "On 240 measured photoelectron bands up to 20 eV, of 50 small closed-shell molecules with no metal (matched in order), G₀W₀ is off by a mean of 0.24 eV (1.6%) and at most 1.0 eV, which passes the limit of 3% that was set beforehand. On 58 measured first bands of closed shells, many with heavy atoms, G₀W₀ is off by a mean of 0.15 eV (1.3%) and at most 0.5 eV, which passes the limit of 3% that was set beforehand. Radicals' aren't checked.", "On 16 measured polarisabilities (of hydrides, halides, three metallocenes and OsO4), ωB97M-V is off by a mean of 0.31 Å³ (3.6%), which passes the limit of 6% that was set beforehand, as do its trends. It had no case like this one, so this counts as unchecked."], "vertical_ionisation_energy_eV": {"ωB97M-V": 5.83, "PBE0-D3(BJ)": 5.81, "r²SCAN-D4": 5.86, "B2GP-PLYP-D3(BJ)": 5.72, "CCSD(T)": 5.8}, "Hartree–Fock_orbitals_[binding_eV,kinetic_eV,electrons]": [[6.0, 13.9, 1, "moved to the ionisation energy"], [8.5, 24.6, 1], [8.7, 24.7, 2], [9.1, 22.5, 1], [10.7, 15.4, 1], [11.9, 17.4, 1], [14.4, 36.8, 4], [15.0, 34.3, 4], [16.1, 18.9, 1], [16.8, 15.4, 1], [19.3, 26.1, 2], [20.2, 35.7, 4], [26.2, 41.1, 4], [31.9, 37.6, 2], [305.7, 435.9, 10]], "BEB_cross_section_Å²": {"8 eV": 0.853, "10 eV": 2.02, "12 eV": 3.45, "15 eV": 5.42, "20 eV": 8.67, "30 eV": 13.0, "50 eV": 15.8, "70 eV": 16.0, "100 eV": 15.0, "200 eV": 11.3, "500 eV": 6.42, "1000 eV": 3.84}, "its_peak": {"eV": 61, "Å²": 16.1}, "BEB_rate_coefficient_for_Maxwellian_electrons_m³_per_s": {"kT = 2 eV": {"value": 2.4e-15, "with_the_methods'_highest_and_lowest_ionisation_energies": [2.4e-15, 2.6e-15]}, "kT = 3 eV": {"value": 1e-14, "with_the_methods'_highest_and_lowest_ionisation_energies": [1e-14, 1.1e-14]}, "kT = 5 eV": {"value": 4.1e-14, "with_the_methods'_highest_and_lowest_ionisation_energies": [4.1e-14, 4.2e-14]}, "kT = 10 eV": {"value": 1.5e-13, "with_the_methods'_highest_and_lowest_ionisation_energies": [1.5e-13, 1.5e-13]}}, "on_G₀W₀'s_levels": {"G₀W₀_levels_[binding_eV,kinetic_eV,electrons,make-up]": [[5.9, 13.9, 1, "84% Sn 5p"], [8.7, 26.5, 2, "84% C 2p"], [8.9, 25.6, 2, "80% C 2p"], [10.7, 17.2, 1, "55% Sn 5s, 33% C 2p"], [11.3, 18.8, 1, "46% Sn 5s, 41% C 2p"], [13.0, 37.3, 4, "78% C 2p"], [13.6, 35.5, 4, "71% C 2p, 26% H 1s"], [14.6, 17.1, 1, "64% C 2p, 30% Sn 5s"], [15.0, 15.4, 1, "56% C 2p, 39% Sn 5s"], [17.4, 26.4, 2, "58% C 2p, 29% H 1s"], [17.9, 36.5, 4, "48% C 2p, 25% C 2s"], [22.4, 41.7, 4, "55% C 2s, 30% C 2p"], [26.7, 38.0, 2, "64% C 2s, 24% C 2p"], [279.7, 435.4, 10, "99% C 1s", "DFT's"]], "BEB_cross_section_Å²": {"8 eV": 0.808, "10 eV": 1.95, "12 eV": 3.37, "15 eV": 5.69, "20 eV": 9.46, "30 eV": 14.3, "50 eV": 17.4, "70 eV": 17.5, "100 eV": 16.4, "200 eV": 12.3, "500 eV": 6.98, "1000 eV": 4.17}, "its_peak": {"eV": 60, "Å²": 17.6}, "BEB_rate_coefficient_for_Maxwellian_electrons_m³_per_s": {"kT = 2 eV": 2.4e-15, "kT = 3 eV": 1e-14, "kT = 5 eV": 4.3e-14, "kT = 10 eV": 1.6e-13}, "agreement": "Its first level, at 5.89 eV, is 2% above ωB97M-V's vertical ionisation energy without its spin–orbit shift. Its peak is 10% above that on Hartree–Fock's levels, and its rate at kT = 3 eV is 1% above theirs."}, "in_ωB97M-V": {"dipole_moment_D": 0.39, "mean_polarisability_Å³": 16.2}, "atoms_in_ωB97X-D3(BJ)_Å": "Sn 0.000 0.000 0.000; C -0.424 1.916 1.353; C 0.786 1.483 1.971; C 0.452 0.473 2.919; C -0.912 0.226 2.839; C -1.469 1.077 1.840; H -0.539 2.766 0.696; H 1.755 1.944 1.839; H 1.160 -0.057 3.540; H -1.456 -0.531 3.386; H -2.517 1.173 1.591", "run_times": ["ωB97X-D3(BJ) relaxations of a neutral species, with its vibrations, and its single points in four functionals and with spin–orbit coupling, and its ions at that structure, its Hartree–Fock orbitals and its dipole in small fields, in PySCF (11 atoms): 1,143 s on 8 vCPUs (AMD EPYC).", "ωB97X-D3(BJ) single points of a neutral and its cation, with the neutral's Hartree–Fock orbitals and G0W0 levels, in PySCF (11 atoms): 111 s on 4 vCPUs (AMD EPYC)."]}